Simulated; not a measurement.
{"formula": "Tl3PaSn2S6", "space_group": "C2/m", "property": "spin–orbit splittings at the band edges", "method": {"name": "r²SCAN with spin–orbit coupling", "program": "dft", "known_error": "In our tests on 11 semiconductors with no atom heavier than tellurium, r²SCAN's split-off energies were typically 5% under the measured ones (in Carrier and Wei, arXiv:cond-mat/0403409), while its gaps are usually too narrow, and its spin splittings have had only one test against measurement (Sakano et al., arXiv:1205.3005)."}, "notes": ["The bands, and so the gap, were made self-consistent with spin–orbit coupling, with no atom moved.", "The crystal has an inversion, which with time reversal keeps every level twofold, so no band's spins are split.", "Coordinates of k are in the reciprocal axes of the conventional cell.", "The remaining notes are on the crystal's structure and ground state.", "Few compounds of Pa have been made, so a missing competing phase is likelier than usual.", "The gap in r²SCAN+rVV10 is typically 20 to 30% too narrow, by our tests.", "With spin–orbit coupling a gap in r²SCAN+rVV10 is usually too narrow, so it needn't be nearer the real one than the gap without."], "values": {"r²SCAN_gap_without_the_coupling_eV": 1.34, "r²SCAN_gap_with_the_coupling_eV": 1.2, "valence_top_at": "near k = (0.38, 0.42, 0.21)", "conduction_bottom_at": "near k = (0.29, 1, −0.08)", "valence_spin_splitting_meV": 0, "valence_spin_splitting_coefficient_α_eV_Å": 0, "conduction_spin_splitting_meV": 0, "conduction_spin_splitting_coefficient_α_eV_Å": 0}, "structure": {"cell": {"a": 7.205, "b": 12.347, "c": 7.585, "beta": 107.84}, "sites": [["Tl", "2a", 0, 0, 0], ["Tl", "4g", 0, 0.3284, 0], ["Pa", "2d", 0, 0.5, 0.5], ["Sn", "4h", 0, 0.1672, 0.5], ["S", "4i", 0.2635, 0, 0.7109], ["S", "8j", 0.2201, 0.3446, 0.7]], "relaxed_in": "r²SCAN+rVV10", "starting_structure": "a calculated one from the Alexandria database"}, "ground_state": {"method": "r²SCAN+rVV10", "program": "dft", "energy_above_hull_meV_per_atom": 0, "magnetic_order": "none"}, "notes_on_the_results": {"notes": ["Without the coupling, neither edge is a threefold level that lies clear of the other bands, so no split-off energy is given."]}, "run_times": {"this_property": ["r²SCAN single point, 2 runs (12 atoms): 14 s (30 k-points) and 31 s (135 k-points) on 4 vCPUs (Intel Xeon).", "r²SCAN single point with band energies, 2 runs (12 atoms, 30 k-points): 15 s (bands at 52 k-points) and 22 s (bands at 78 k-points) on 16 vCPUs (Intel Xeon).", "r²SCAN single point with band energies (12 atoms, 30 k-points, bands at 17 k-points): 19 s on 4 vCPUs (Intel Xeon).", "r²SCAN+SOC single point with band energies (12 atoms, 30 k-points, with a search for the band edges over many further k-points): 16 s on 16 vCPUs (Intel Xeon).", "Together these used 18 vCPU-minutes."]}}